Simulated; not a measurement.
{"formula": "PdSeO3", "space_group": "C2/m", "property": "point defect", "of": {"defect": "Fe on Pd's site"}, "method": {"name": "HSE06 supercell at one k-point, with the atoms held where r²SCAN+rVV10 left them after a search in PBEsol, and corrected for its size", "program": "VASP 6.6.1, with our DFT code for the band gap and the permittivities, and pydefect 0.10.1 for the correction", "known_error": "Twelve levels of V to Ni in five semiconductors, none an oxide or halide, lay 0.2 eV too near the valence band on average and up to 0.75."}, "notes": ["Charges from +2 to −4 were calculated, in a supercell of 50 atoms whose images lie 9.7 Å apart. There, at one mean-value k-point, away from Γ, VASP relaxed 38 defect structures with PBEsol, and then, with r²SCAN+rVV10, the best at each charge that the defect held. A relaxation stops, often at its first step in the second functional, once it is predicted to gain under 4 meV more in the first or 8 meV in the second, and that gain is counted. One that runs out of steps may have up to 50 meV left. The size correction (after Kumagai and Oba) uses a static permittivity of 5.1 to 7.6 by axis.", "Where Fe has a partly filled d or f shell, its levels are less sure, since its structures and spins come from semilocal functionals, and a hybrid too can misplace such a shell.", "An electron that might trap itself beside it wasn't sought. Only the nearest neighbours are listed, so longer bonds may be left out."], "caution": "Some of these results are doubtful; see the notes after them.", "values": {"host_band_gap_eV": 2.19, "stable_charges": [1, 0], "transition_levels": [{"charges": "+1/0", "above_valence_band_eV": 0.25, "below_conduction_band_eV": 1.95}]}, "structure": {"cell": {"a": 6.582, "b": 7.082, "c": 7.017, "beta": 117.35}, "sites": [["Pd", "4e", 0.25, 0.25, 0], ["Se", "4i", 0.1691, 0, 0.3556], ["O", "4i", 0.1136, 0, 0.8655], ["O", "8j", 0.2244, 0.3083, 0.7096]], "relaxed_in": "r²SCAN+rVV10", "starting_structure": "a calculated one from the Materials Project"}, "ground_state": {"method": "r²SCAN+rVV10", "program": "our DFT code", "energy_above_hull_meV_per_atom": 7, "magnetic_order": "none"}, "notes_on_the_results": {"notes": ["VASP then ran HSE06 on three of the defect's structures and on the perfect cell, with the atoms held. Those are the states that were stable in r²SCAN or might become so, with any other spin that lay lowest in PBEsol but that neither of the two could hold, and the hybrid hasn't tested any other charge. The valence-band top is the perfect cell's highest level, moved by r²SCAN's step from its k-point to the true top, and the gap of 2.2 eV is HSE06's by our DFT code.", "As the Fermi level rises through the gap, the defect's charge goes from +1 to 0. (+1/0) lies 0.25 eV above the valence-band top and 1.95 eV below the conduction-band bottom. No negative state was found to be stable in the gap.", "Counting from the valence-band top, the study from r²SCAN+rVV10's energies, in the same gap, has (+1/0) at 0.68 eV.", "At a charge of 0, with four unpaired electrons and 94% of the atoms' spin on one Fe, it has 4 O at 1.95 to 2.01 Å, where Pd had 4 O at 2.01 Å. At a charge of +1, with five unpaired electrons and 86% of the atoms' spin on one Fe, it has 4 O at 1.92 to 1.97 Å, where Pd had 4 O at 2.01 Å.", "In HSE06 some of the charge is in a band at a charge of +2, so that state is left out.", "In r²SCAN another spin lay about as low at a charge of +1. The hybrid may not have been run with that spin, so such a charge may be more stable than it seems here.", "The remaining notes are on the crystal's structure and ground state.", "In our tests on compounds of Rh, Ir, Pd, Pt or Au with oxygen or a halogen, so narrow a gap in r²SCAN+rVV10 was typically 45 to 65% narrower than HSE06's, which may itself be too wide."]}, "run_times": {"this_property": ["Our DFT code, r²SCAN single point, 2 runs (10 atoms): 7 s (64 k-points) and 10 s (288 k-points) on 4 vCPUs (AMD EPYC).", "Our DFT code, r²SCAN single point with band energies (10 atoms, 144 k-points, bands at 258 k-points): 8 s on 16 vCPUs (AMD EPYC).", "Our DFT code, r²SCAN single point with band energies, 2 runs (10 atoms, 144 k-points): 7 s (bands at 22 k-points) and 11 s (bands at 4 k-points) on 4 vCPUs.", "Our DFT code, HSE06 single point with band energies (10 atoms, 128 k-points, bands at 2 k-points): 52 s on 16 vCPUs (AMD EPYC).", "Our DFT code, r²SCAN DFPT Γ-point phonons, permittivity and Born charges with their ground state (10 atoms, 288 k-points, further k-points of its own for the field's response): 3.7 min on 16 vCPUs (Intel Xeon).", "pydefect, finite-size charge corrections, 41 runs: 2 to 3 s each on 4 vCPUs, summing to 94 s.", "Its runs, timed or not, include those on the perfect crystal, and the semilocal search for the defect's structures."]}}